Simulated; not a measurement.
{"formula": "ZnMnSnF6", "space_group": "P-31c", "property": "dielectric response", "method": {"name": "r²SCAN+U (U = 1.7 eV on Mn) finite displacements for the vibrations and the Born charges, by forces and Berry phases, and HSE06 perturbation theory for the electronic permittivity, at 0 K, in its magnetic order", "program": "dft", "known_error": "In our tests of this method on magnetic insulators in which HSE06 gave a value, most of them with a U, the electronic permittivity was typically 5% from the measured one (12 crystals, whose mean errors reached 10%), and the static one typically 7% (15, many measured at room temperature, whose mean errors reached 21%)."}, "notes": ["Perturbation theory here doesn't take r²SCAN with spin, so the electronic permittivity is HSE06's, on the same structure.", "The indices and the reflectance, at normal incidence, hold well below the gap and above the vibrations, and the polarisability is by Clausius and Mossotti's relation. A single permittivity is a mean over directions, and the single index and the reflectance follow from the mean electronic permittivity. The principal indices are listed lowest first, and the birefringence is their spread.", "Tensors have x along a and y in the plane of a and b, and a Born tensor is that of the atom at its site's listed position, with a row for each direction of the field.", "The listed frequencies are harmonic, at Γ and transverse, with each degenerate set given once. Stability away from Γ wasn't calculated.", "The values leave out spin–orbit coupling.", "The remaining notes are on the crystal's structure and ground state.", "In our tests on five chlorides and bromides, the gap in r²SCAN with a U was up to 1.5 eV too narrow. We have tested no fluoride, whose gap may be several eV too narrow.", "r²SCAN+U can choose the wrong magnetic order, or give one to a crystal that really has none."], "caution": "The crystal's structure or ground state is in some doubt; see the notes after the results.", "structure": {"cell": {"a": 5.462, "c": 10.104}, "sites": [["Zn", "2c", "1/3", "2/3", 0.25], ["Mn", "2d", "2/3", "1/3", 0.25], ["Sn", "2b", 0, 0, 0], ["F", "12i", 0.0118, 0.3645, 0.1401]], "relaxed_in": "r²SCAN+U (U = 1.7 eV on Mn)", "starting_structure": "a calculated one from the Alexandria database"}, "values": {"static_permittivity": 30.5, "electronic_permittivity": 2.68, "ionic_permittivity": 27.8, "refractive_index": 1.64, "principal_refractive_indices": [1.637, 1.637, 1.64], "birefringence": 0.004, "reflectance_below_the_gap": 0.058, "electronic_polarisability_Å3_per_formula_unit": 11.2, "static_permittivity_tensor": [[35.2, 0, 0], [0, 35.2, 0], [0, 0, 21.0]], "electronic_permittivity_tensor": [[2.68, 0, 0], [0, 2.68, 0], [0, 0, 2.69]], "born_charges_e": [{"site": "Zn", "mean": 2.4, "tensor": [[2.45, 0, 0], [0, 2.45, 0], [0, 0, 2.3]]}, {"site": "Mn", "mean": 2.43, "tensor": [[2.52, 0, 0], [0, 2.52, 0], [0, 0, 2.26]]}, {"site": "Sn", "mean": 3.24, "tensor": [[3.15, -0.01, 0], [0.01, 3.15, 0], [0, 0, 3.41]]}, {"site": "F", "mean": -1.34, "tensor": [[-1.2, 0.23, 0.41], [0.21, -1.51, -0.72], [0.4, -0.71, -1.33]]}], "infrared_active_frequencies_cm-1": [56, 69, 76, 95, 106, 117, 152, 174, 213, 237, 270, 310, 321, 327], "permittivity_that_each_adds": [0.11, 18.2, 0.81, 0.04, 3.69, 1.33, 0.01, 1.46, 0.01, 0.07, 0.96, 1.12, 0.03, 0.0], "other_optical_frequencies_cm-1": [78, 85, 100, 121, 127, 139, 178, 196, 203, 225, 242, 262, 316, 324, 367, 381, 385, 416, 424, 434], "highest_polar_longitudinal_frequency_cm-1": 451}, "ground_state": {"method": "r²SCAN+U", "program": "dft", "energy_above_hull_meV_per_atom": 60, "magnetic_order": "ferromagnetic", "kind_of_order_is_decided_in_this_method": false}, "notes_on_the_results": {"notes": ["Of the 27.8 that the ions add to the mean permittivity, 18.2 comes from the vibration at 69 cm⁻¹ (kinetic energy 48% Sn and 47% F) and 3.69 from that at 106 cm⁻¹ (43% Sn, 32% F and 22% Mn). The lowest vibration that adds 0.1 or more is at 56 cm⁻¹ (84% F), and adds 0.11. The polar vibrations' mean frequency, weighted by what each adds and taken over inverse squares, is 79 cm⁻¹.", "The lowest optical vibration's kinetic energy is 84% F, and the highest one's 72% F, 15% Mn and 13% Zn.", "The structure's symmetry forbids piezoelectricity.", "For comparison, the crystal was relaxed again and calculated wholly in PBEsol, with a U of 3.9 eV on Mn. Its volume there is the same. Its gap on the k-mesh is then 2.87 eV. That gives a mean electronic permittivity of 3.03 and a static one of 19.4, with the lowest vibration at 75 cm⁻¹. That relaxation, and any run in PBEsol with phonons or Berry phases, count in this record's times, but not in its values.", "The remaining notes are on the crystal's structure and ground state.", "The magnetic order is undecided, since the lowest states are too close to rank with confidence.", "The gap depends on the order: in r²SCAN+U and on the same k-points, another state, with opposed spins and no net moment, has a gap that is 0.27 eV wider."]}, "run_times": {"this_property": ["r²SCAN+U finite-difference Γ-point phonons with their ground state (18 atoms, 48 k-points, spin-polarised): 85 s on 16 vCPUs (AMD EPYC).", "r²SCAN+U single point with Berry-phase polarisation (18 atoms, 75 k-points, spin-polarised): 16 s on 4 vCPUs (AMD EPYC).", "r²SCAN+U single point with Berry-phase polarisation, 9 runs (18 atoms, 75 k-points, spin-polarised): 11 to 23 s each on 16 vCPUs (AMD EPYC), summing to 2.9 min.", "HSE06 single point (18 atoms, 12 k-points, spin-polarised): 19 s on 16 vCPUs (AMD EPYC).", "HSE06 DFPT permittivity and Born charges with their ground state (18 atoms, 12 k-points, further k-points of its own for the field's response, spin-polarised): 3.0 min on 16 vCPUs (AMD EPYC).", "PBEsol+U single point, 2 runs (18 atoms, spin-polarised): 11 s (48 k-points) and 21 s (196 k-points) on 4 vCPUs (AMD EPYC).", "PBEsol+U relaxation (18 atoms, 48 k-points, spin-polarised, 6 steps): 21 s on 4 vCPUs (AMD EPYC).", "PBEsol+U single point with band energies, 3 runs (18 atoms, 196 k-points, spin-polarised): from 11 s (bands at 21 k-points) to 13 s (bands at 27 k-points) on 16 vCPUs (AMD EPYC), summing to 37 s.", "PBEsol+U DFPT Γ-point phonons, permittivity and Born charges with their ground state (18 atoms, 48 k-points, further k-points of its own for the field's response, spin-polarised): 55 s on 16 vCPUs (AMD EPYC).", "Together these used 2.5 vCPU-hours."]}}